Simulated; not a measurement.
{"series": "Loss of NMe2 from Al(NMe2)ₙCl₃₋ₙ as a radical, in the gas", "what_changes": "the number of NMe2 ligands, n", "about": "These values are gathered from the members' own records, and the series may have further members that aren't given here. A pair of members is compared in the methods that have both. The methods disagree on it if two put it in opposite orders, each by more than any stated margin, and it's otherwise too close to tell if one is within that margin. Signs are counted likewise. A percentage is null where the mean size is within the margin. Agreement between methods doesn't show that they're right.", "quantities": [{"quantity": "the reaction's enthalpy at 298 K, in kJ/mol", "methods_and_checks": ["Single points, in Gaussian bases, on PBE0-D3(BJ) structures, with shared vibrational and spin–orbit terms. CCSD(T) is in a triple-zeta basis, with MP2's correction to quadruple zeta. A member may never have been made. The check that follows covers only the members that are marked as within it. On 36 measured main-group bond enthalpies (nearly all to H, halogens or alkyls, and none of them to Ga or In), ωB97M-V is off by a mean of 10 kJ/mol (3.1%), and passes the marks that were set beforehand."], "members": [{"member": "AlCl2(NMe2)", "ωB97M-V": 394.7, "PBE0-D3(BJ)": 368.1, "r²SCAN-D4": 359.4, "ωB97M(2)": 394.9, "CCSD(T)": 395.9}, {"member": "AlCl(NMe2)2", "ωB97M-V": 388.5, "PBE0-D3(BJ)": 357.8, "r²SCAN-D4": 347.4, "ωB97M(2)": 383.9, "CCSD(T)": 384.5}, {"member": "Al(NMe2)3", "ωB97M-V": 397.7, "PBE0-D3(BJ)": 364.9, "r²SCAN-D4": 353.9, "ωB97M(2)": 390.4, "CCSD(T)": 390.0}], "agreement": {"margin": 4.0, "all methods": {"on_each_member's_sign": {"agree": 3, "disagree": 0}, "on_each_pair's_order": {"agree": 2, "disagree": 0, "too_close_to_tell": 1}}, "PBE0-D3(BJ) against ωB97M-V": {"on_each_member's_sign": {"agree": 3, "disagree": 0}, "on_each_pair's_order": {"agree": 2, "disagree": 0, "too_close_to_tell": 1}, "mean_difference": -30.0, "mean_absolute_difference_as_percent_of_the_mean_size": 7.6, "mean_absolute_difference_in_changes_between_members_as_percent_of_their_mean_size": 67.4}, "r²SCAN-D4 against ωB97M-V": {"on_each_member's_sign": {"agree": 3, "disagree": 0}, "on_each_pair's_order": {"agree": 2, "disagree": 0, "too_close_to_tell": 1}, "mean_difference": -40.1, "mean_absolute_difference_as_percent_of_the_mean_size": 10.2, "mean_absolute_difference_in_changes_between_members_as_percent_of_their_mean_size": 92.4}, "ωB97M(2) against ωB97M-V": {"on_each_member's_sign": {"agree": 3, "disagree": 0}, "on_each_pair's_order": {"agree": 2, "disagree": 0, "too_close_to_tell": 1}, "mean_difference": -3.9, "mean_absolute_difference_as_percent_of_the_mean_size": 1.0, "mean_absolute_difference_in_changes_between_members_as_percent_of_their_mean_size": 81.5}, "CCSD(T) against ωB97M-V": {"on_each_member's_sign": {"agree": 3, "disagree": 0}, "on_each_pair's_order": {"agree": 2, "disagree": 0, "too_close_to_tell": 1}, "mean_difference": -3.5, "mean_absolute_difference_as_percent_of_the_mean_size": 1.1, "mean_absolute_difference_in_changes_between_members_as_percent_of_their_mean_size": 96.7}}}, {"quantity": "the length of the bond that breaks, in Å", "methods_and_checks": ["Relaxed in PBE0-D3(BJ), in the DFT code. On 33 measured gas-phase bond lengths, PBE0-D3(BJ) is off by a mean of 0.009 Å (0.5%), and passes the marks that were set beforehand."], "members": [{"member": "AlCl2(NMe2)", "PBE0-D3(BJ)": 1.751}, {"member": "AlCl(NMe2)2", "PBE0-D3(BJ)": 1.766}, {"member": "Al(NMe2)3", "PBE0-D3(BJ)": 1.777}]}]}